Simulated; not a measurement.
{"formula": "TlSr2LaS4", "space_group": "P2/m", "property": "refractive index and optical absorption", "method": {"name": "r²SCAN+rVV10 by independent particles, moved to HSE06's gap, without excitons, local fields, phonons or spin–orbit coupling", "program": "dft", "known_error": "In our tests on 54 crystals with direct gaps over 1.2 eV, it missed the refractive index measured below the gap by 3% on average, while Abbe numbers were about a quarter too high, and absorption near the edge was often only half the measured."}, "notes": ["If p, d or f levels of Tl form a band edge, spin–orbit coupling mixes them, which can brighten a weak or forbidden transition, though not one that parity forbids, and can shrink the spread between polarisations. r²SCAN+rVV10 misplaces the f levels of La, so the transitions from or to them are unreliable.", "The onsets share the error of HSE06's gap. In our tests on 150 semiconductors to which it gave 1 to 4 eV, HSE06 missed the measured gap by 0.3 eV on average, and was up to about 1 eV too narrow in ionic ones.", "Coordinates of k are in the reciprocal axes of the conventional cell.", "The remaining notes are on the crystal's structure and ground state.", "Without spin–orbit coupling, a narrow gap in r²SCAN+rVV10 of a compound of Sb, Te, Hg or Tl can be too wide as well as too narrow."], "caution": "Some of these results are doubtful; see the notes after them.", "structure": {"cell": {"a": 7.288, "b": 4.278, "c": 7.503, "beta": 108.72}, "sites": [["Tl", "1a", 0, 0, 0], ["Sr", "1e", 0.5, 0.5, 0], ["Sr", "1g", 0.5, 0, 0.5], ["La", "1f", 0, 0.5, 0.5], ["S", "2m", 0.2464, 0, 0.7341], ["S", "2n", 0.2567, 0.5, 0.2754]], "relaxed_in": "r²SCAN+rVV10", "starting_structure": "a calculated one from the Alexandria database"}, "values": {"refractive_index_at_long_wavelengths": 2.36, "electronic_permittivity": 5.59, "refractive_index_at_589_nm": 2.52, "refractive_index_at_589_nm_by_polarisation": {"along b": 2.49, "at 36° from a": 2.5, "at 18° from c": 2.56}, "birefringence_at_long_wavelengths": 0.058, "birefringence_at_589_nm": 0.074, "abbe_number": null, "onset_of_direct_absorption_at_1_per_μm_eV": 2.9, "onset_above_band_gap_eV": 1.67, "onset_of_direct_absorption_at_10_per_μm_eV": 3.68, "direct_absorption_at_589_nm_per_μm": 0.23, "efficiency_of_an_ideal_solar_cell_0.5_μm_thick_by_direct_absorption_percent": 3.9}, "ground_state": {"method": "r²SCAN+rVV10", "program": "dft", "energy_above_hull_meV_per_atom": 74, "magnetic_order": "none"}, "notes_on_the_results": {"notes": ["Every transition is moved up by 0.42 eV, which makes the least direct gap 1.93 eV, as in HSE06. The band gap in HSE06 is 1.24 eV, and without phonons nothing is absorbed between the two.", "The transition across r²SCAN+rVV10's least direct gap, at a point near k = (0.16, 0, −0.43), is weak: its Kane energy 2|p|²/m is 0.02 eV, as a mean over polarisations. The first transition at that point whose mean Kane energy is 1 eV or more lies 2.08 eV higher.", "Direct absorption that is under 1 per μm, but can still matter in a thick piece, begins at the least direct gap of 1.93 eV.", "Some polarisation reaches 1 per μm at 2.88 eV, and at 3.05 eV all of them do, a spread of 0.16 eV. The first polarisation lies along c and the last at 31° from a, 76° apart.", "Up to 9 eV, the mean ε₂, smoothed by 0.1 eV, has a peak of 9.6 at 6.6 eV.", "Light of 589 nm lies above the direct gap, so the index there is the real part of a complex one, which we haven't tested and which can change fast with the wavelength. The mean index rises by 0.1264 from 656 to 486 nm, for an Abbe number of 12.0, which doesn't count, since the crystal absorbs at or near those wavelengths.", "Sunlight (AM1.5G) offers 38.1 mA/cm² above the band gap of 1.24 eV, of which a film 500 nm thick on a mirror, with no reflection at its front, absorbs 4.8 by direct transitions. With only the radiative loss of a perfect absorber with that gap, a film's efficiency would be 3.9%. With so indirect a gap a real film also absorbs with a phonon's help, as silicon does, and could be far more efficient."]}, "run_times": {"this_property": ["HSE06 single point with band energies (8 atoms, 80 k-points, bands at 4 k-points): 40 s on 16 vCPUs (Intel Xeon).", "r²SCAN+rVV10 single point with independent-particle optics (8 atoms, 144 k-points, 72-point k-mesh for the optics, 96 bands, k·p interpolation between the k-points): 60 s on 4 vCPUs (Intel Xeon).", "r²SCAN+rVV10 single point with independent-particle optics (8 atoms, 144 k-points, 1 k-point for the optics, 38 empty bands): 48 s on 4 vCPUs (Intel Xeon).", "Together these used 18 vCPU-minutes."]}}